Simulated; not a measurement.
{"formula": "Ra2BiAt", "space_group": "R-3m", "property": "refractive index and optical absorption", "method": {"name": "r²SCAN+rVV10 by independent particles, moved to HSE06's gap, without excitons, local fields, phonons or spin–orbit coupling", "program": "dft", "known_error": "In our test on PbTe, whose gap spin–orbit coupling nearly closes, this method falsely made it a solar cell of 28% efficiency."}, "notes": ["If p, d or f levels of Bi and At form a band edge, spin–orbit coupling mixes them, which can shrink the spread between polarisations.", "The onsets share the error of HSE06's gap. In our tests on 56 compounds of Tl, Pb or Bi, HSE06 without spin–orbit coupling missed the measured gap by 0.5 eV on average, and was usually too wide.", "The remaining notes are on the crystal's structure and ground state.", "Nearly all the compounds of At and Ra from which the hull is built are copies of like elements' compounds, so a missing competing phase is likelier than usual.", "Spin–orbit coupling, left out unless a result names it, is strong in At. In our r²SCAN tests it raised four astatides' formation energies by 0.2 eV per At atom, lowered KAtF₄'s by as much, and narrowed the astatides' gaps by up to 0.9 eV.", "The ground state's two gaps alone don't show whether spin–orbit coupling has inverted the bands.", "Without spin–orbit coupling, the gap in r²SCAN+rVV10 of a compound of Pb, Bi or Po can be far wider than the real one, as it is in PbTe and Bi₂Te₃.", "With spin–orbit coupling a gap in r²SCAN+rVV10 is usually too narrow, unless the bands are inverted, so it needn't be nearer the real one than the gap without."], "caution": "Some of these results are doubtful; see the notes after them.", "structure": {"cell": {"a": 5.28, "c": 25.721}, "sites": [["Ra", "6c", 0, 0, 0.261], ["Bi", "3a", 0, 0, 0], ["At", "3b", 0, 0, 0.5]], "relaxed_in": "r²SCAN+rVV10", "starting_structure": "a guess, made by putting other elements into another crystal's structure, with its cell estimated from like compounds, by learned potentials and a fit to DFT's volumes"}, "values": {"refractive_index_at_long_wavelengths": 2.67, "electronic_permittivity": 7.12, "refractive_index_at_589_nm": 2.84, "refractive_index_at_589_nm_by_polarisation": {"across c": 2.73, "along c": 3.11}, "birefringence_at_long_wavelengths": 0.069, "birefringence_at_589_nm": 0.379, "abbe_number": null, "onset_of_direct_absorption_at_1_per_μm_eV": 1.23, "onset_above_band_gap_eV": 0.07, "onset_of_direct_absorption_at_10_per_μm_eV": 1.79, "direct_absorption_at_589_nm_per_μm": 18, "efficiency_of_an_ideal_solar_cell_0.5_μm_thick_by_direct_absorption_percent": 30.6}, "ground_state": {"method": "r²SCAN+rVV10", "program": "dft", "energy_above_hull_meV_per_atom": 0, "magnetic_order": "none"}, "notes_on_the_results": {"notes": ["Spin–orbit coupling takes much of HSE06's gap, so this spectrum, which lacks it, may be far from the real one.", "Every transition is moved up by 0.14 eV, which makes the least direct gap 1.16 eV, as in HSE06. That is also its band gap.", "The transition across r²SCAN+rVV10's least direct gap, at Γ, is allowed: its Kane energy 2|p|²/m is 3.93 eV, as a mean over polarisations (5.9 across c and 0.00 along c). That is summed over the 2 transitions within about 0.03 eV of the lowest.", "Some polarisation reaches 1 per μm at 1.20 eV, and at 1.54 eV all of them do, a spread of 0.34 eV. By axis, it is first reached at 1.20 eV across c and 1.54 eV along c.", "Up to 8 eV, the mean ε₂, smoothed by 0.1 eV, has peaks of 4.4 at 2.1 eV, 8.2 at 3.1 eV, 6.7 at 3.8 eV and 6.6 at 4.4 eV.", "Light of 589 nm lies above the direct gap, so the index there is the real part of a complex one, which we haven't tested and which can change fast with the wavelength. The mean index doesn't rise from 656 nm to 486, where it is 3.05 and 2.91, so it has no Abbe number.", "Sunlight (AM1.5G) offers 41.9 mA/cm² above the band gap of 1.16 eV, of which a film 500 nm thick on a mirror, with no reflection at its front, absorbs 38.4. With only the radiative loss of a perfect absorber with that gap, a film's efficiency would be 30.6%.", "Spin–orbit coupling, which is left out, narrows the least direct gap by 0.56 eV, and may move the onsets by as much. A solar cell's efficiency could be far from this one.", "Spin–orbit coupling may invert these bands, which would make this spectrum's edge false."]}, "run_times": {"this_property": ["HSE06 single point with band energies (4 atoms, 108 k-points, bands at 2 k-points): 15 s on 16 vCPUs (AMD EPYC).", "r²SCAN+rVV10 single point with independent-particle optics, 2 runs (4 atoms, 108 k-points): 29 s (1 k-point for the optics, 19 empty bands) and 6.0 min (44 empty bands, k·p interpolation between the k-points) on 4 vCPUs (Intel Xeon).", "Together these used 30 vCPU-minutes."]}}